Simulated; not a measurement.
{"material": "amorphous Si₅₆B₂₅Ge₁₀Li₉ oxide", "nominal_atomic_percent": {"B": 9.12, "Ge": 3.65, "Li": 3.28, "O": 63.5, "Si": 20.44}, "how_its_cells_were_made": "The learned potential PET-MAD-S 1.6 cooled 6 melts of about 100 atoms (starting temperature 4100 to 4500 K) at 110 to 120 K/ps, with its pressure corrected to DFT's, to 45% of their starting temperature, and then to 300 K in a few ps. VASP, in r²SCAN+rVV10 without spin, then relaxed each glass's atoms and volume at 0 K. Springs kept the hot anions from pairing. So fast a quench leaves more disorder than a real glass has, and the composition may really crystallise or unmix.", "cell": "Number 3 of 6. One cell's values scatter about the glass's.", "atoms_in_the_cell": {"B": 9, "Ge": 4, "Li": 3, "O": 63, "Si": 20}, "structure": {"method": "A learned potential's quench, last relaxed in r²SCAN+rVV10 by our DFT code.", "cubic_cell_side_angstrom": 11.005, "positions_angstrom": {"B": [[9.99, 6.06, 2.44], [4.34, 7.4, 6.92], [1.65, 2.98, 5.99], [6.62, 9.13, 7.54], [8.73, 4.74, 7.08], [1.9, 3.5, 10.98], [5.55, 4.76, 1.59], [8.91, 4.55, 9.41], [5.86, 2.17, 6.07]], "Ge": [[5.28, 7.25, 2.43], [5.27, 8.93, 4.96], [1.96, 6.65, 3.27], [3.48, 1.08, 6.96]], "Li": [[1.41, 1.8, 4.03], [3.93, 5.57, 4.81], [0.41, 4.85, 4.65]], "O": [[5.32, 3.66, 2.39], [7.0, 2.41, 6.76], [5.21, 6.34, 6.7], [8.96, 2.53, 3.02], [9.37, 1.34, 7.64], [6.97, 7.85, 7.94], [5.91, 3.02, 9.82], [5.13, 1.1, 6.48], [8.45, 3.27, 9.37], [8.83, 5.28, 10.56], [2.48, 1.85, 5.77], [2.01, 3.82, 7.05], [6.25, 5.83, 2.08], [0.27, 5.88, 10.7], [9.69, 6.99, 1.46], [7.65, 3.11, 0.85], [9.37, 5.11, 8.25], [5.03, 4.87, 0.31], [1.56, 8.64, 8.28], [2.13, 5.48, 4.52], [7.46, 0.97, 10.19], [5.44, 2.96, 4.99], [0.67, 0.14, 7.93], [7.62, 9.42, 10.71], [10.27, 3.14, 0.83], [6.59, 1.42, 3.28], [3.95, 4.46, 8.85], [0.85, 9.63, 5.81], [1.68, 2.3, 0.6], [7.64, 5.49, 6.72], [5.31, 10.6, 10.79], [10.98, 0.78, 1.75], [2.03, 10.93, 3.78], [4.03, 7.76, 8.19], [10.78, 9.71, 3.37], [10.68, 1.29, 10.07], [9.15, 3.67, 6.35], [2.3, 4.59, 0.66], [11.0, 6.17, 3.31], [8.6, 1.21, 5.13], [6.38, 9.41, 6.21], [9.98, 9.67, 0.77], [3.89, 6.56, 3.16], [9.57, 7.77, 9.99], [1.99, 8.32, 3.83], [0.66, 3.11, 5.14], [6.15, 8.11, 3.71], [2.54, 6.73, 9.97], [3.55, 10.35, 1.71], [5.02, 8.24, 1.01], [6.3, 5.53, 9.02], [3.96, 1.57, 3.15], [6.53, 10.16, 8.43], [4.56, 10.32, 4.22], [3.96, 8.1, 5.81], [3.2, 9.22, 10.31], [1.88, 7.01, 1.52], [8.64, 10.95, 2.73], [9.56, 10.18, 9.13], [1.62, 3.59, 9.64], [3.04, 10.43, 7.13], [9.16, 4.94, 2.42], [3.3, 1.95, 8.45]], "Si": [[2.71, 3.48, 8.46], [1.78, 6.09, 0.23], [7.37, 2.56, 10.35], [4.26, 9.57, 0.48], [9.83, 6.51, 10.93], [1.49, 9.92, 7.27], [10.08, 10.48, 2.15], [8.98, 3.51, 1.74], [6.7, 10.54, 10.0], [8.18, 1.26, 3.56], [2.81, 8.11, 9.2], [1.14, 9.6, 4.21], [9.2, 9.27, 10.42], [6.57, 6.31, 7.63], [10.3, 0.53, 8.69], [5.28, 4.5, 9.77], [5.33, 2.43, 3.43], [0.13, 1.81, 0.52], [8.58, 2.14, 6.47], [3.56, 11.0, 3.18]]}}, "density": {"method": "The volume that VASP's r²SCAN+rVV10 gave after the learned potential's quench.", "known_error": "It was 4% from the measured density (root mean square) in 45 oxide glasses and dense films.", "g_per_cm3": 2.46}, "thermal_conductivity": {"method": "Calculated by the harmonic theory of Allen and Feldman, in r²SCAN+rVV10 without spin, by our plane-wave PAW DFT code. That relaxed the cell's atoms again at its volume, to 0.003 eV/Å, and found its force constants by perturbation theory, at 500 eV and Γ. They were interpolated to 4×4×4 wavevectors, with the long-ranged forces of the Born charges. A mode's diffusivity sums its couplings to the others by the heat flux, and we gave that sum's delta function a Gaussian's standard deviation of 1.6 meV, which is four spacings of the lower half of the modes. The modes have Bose–Einstein statistics, and the structure is frozen at every temperature. Anharmonicity, the long free paths of sound waves, any electrons' heat and a film's interfaces are left out.", "known_error": "It usually reads low, and it failed its check on films. For about 55 bulk oxide glasses at room temperature, it gave a median 0.8 of the measured value, and 0.65 to 1.1 for eight in ten. About a quarter of those were measured as diffusivities, which we multiplied by our own heat capacities. For 19 oxide and nitride films the median was 0.8 too, but that range was 0.5 to 1.6, and it predicted the changes between one laboratory's films no better than assuming none. In–Zn and In–Ga–Zn oxides read 0.45 to 0.75, and no oxide of Hf or Zr could be checked. Other temperatures are nearly unchecked, and the cold values can be much lower still, as Si₃N₄'s was at 100 K.", "at_300_k_w_per_m_k": 0.776, "along_x_y_and_z_at_300_k_w_per_m_k": [0.591, 0.851, 0.885], "by_temperature_w_per_m_k": {"100 K": 0.41, "150 K": 0.554, "200 K": 0.652, "250 K": 0.722, "300 K": 0.776, "400 K": 0.851, "500 K": 0.9, "600 K": 0.933}}, "dielectric_response": {"method": "Perturbation theory in r²SCAN+rVV10 by our DFT code, on a shifted 2×2×2 mesh, with the ions' part from the harmonic modes at Γ. One soft mode can dominate that part in a cell.", "known_error": "These weren't themselves checked against measurements. In 356 oxide cells both constants were a median 2% above those of a method in VASP, whose static constant erred by about 25% against measured oxides. That one was 1.6 to 1.8 times too high for five of nine films with much La or Zr, and only 0.4 to 0.6 of the four highest measured constants, those of Nb₂O₅, SrTa₂O₆, LaLuO₃ and a bismuth borate.", "electronic_dielectric_constant": 2.29, "static_dielectric_constant": 4.58, "mean_born_charges_e": {"B": 2.19, "Ge": 3.19, "Li": 1.04, "O": -1.61, "Si": 3.28}}, "run_times": ["r²SCAN+rVV10 relaxation, perturbation theory with a field and Allen–Feldman sums in our DFT code (99 atoms): 368 s on 16 vCPUs (AMD EPYC)."]}